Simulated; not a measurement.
{"formula": "Ag(AsF6)2", "space_group": "P-1", "property": "surface energy and band edges", "of": {"face": "(1 0 0)", "termination": "F, with 2 F at 1.43 Å beneath it as cut"}, "method": {"name": "r²SCAN+rVV10 on a slab, with HSE06 for the band edges that are marked so", "program": "dft", "known_error": "Magnets with a gap are untested, and on ten faces of other crystals ionisation energies were on average 0.8 eV too low in r²SCAN and 0.4 eV off in HSE06, and up to 1.7 and 1.1 too low."}, "notes": ["The slab was started in the crystal's magnetic order, and no other was tried at the face.", "Layers, chains or molecules can stay where the learned potential left them, with forces under the limit, so the outer atoms' moves are unsure.", "The moments are sizes, for each element's outermost atoms, however deep those lie. Each is within a sphere whose radius is about 0.4 of its atom's shortest bond, so a change in that bond at the face changes the value by that alone.", "The cut isn't flat, but goes round some atoms.", "The cut breaks 4.8 Ag–F (2.48 Å) bonds per nm², for the two new faces together.", "The slab's atoms weren't shaken in DFT, so any distortion that orders the orbitals at the face may have been missed. In our tests with a U on six faces whose ions have a choice of orbitals, shaking lowered two surface energies, by 12 and 23%.", "The slab is bare and stoichiometric. A learned potential (PET-OMat) chose its cut and starting positions, from which r²SCAN+rVV10 relaxed it, with its middle held. A reconstruction may have been missed.", "The remaining notes are on the crystal's structure and ground state.", "Without a U, the gap in r²SCAN+rVV10 of a compound with moments on an open d shell can be several times too narrow.", "r²SCAN+rVV10 can choose the wrong magnetic order, or give one to a crystal that really has none."], "caution": "The crystal's structure or ground state is in some doubt; see the notes after the results.", "values": {"surface_energy_J_per_m2": 0.2, "ionisation_energy_eV": 10.12, "electron_affinity_eV": 8.99, "ionisation_energy_hse06_eV": 11.54, "electron_affinity_hse06_eV": 8.55, "gap_at_face_eV": 1.13, "tensile_surface_stress_averaged_over_directions_N_per_m": 0.2, "outer_atoms_move_out_from_slab_middle_A": {"F": 0.04}, "moment_within_spheres_of_topmost_atoms_μB": {"Ag": 0.59}, "their_moment_within_spheres_in_the_crystal_μB": {"Ag": 0.61}}, "structure": {"cell": {"a": 4.98, "b": 5.142, "c": 8.286, "alpha": 75.84, "beta": 88.8, "gamma": 67.5}, "sites": [["Ag", "1a", 0, 0, 0], ["As", "2i", 0.2451, 0.5225, 0.7332], ["F", "2i", 0.1174, 0.271, 0.2671], ["F", "2i", 0.1862, 0.2899, 0.6383], ["F", "2i", 0.2154, 0.2889, 0.9359], ["F", "2i", 0.2946, 0.7476, 0.5606], ["F", "2i", 0.3119, 0.7319, 0.8654], ["F", "2i", 0.3842, 0.688, 0.2285]], "relaxed_in": "r²SCAN+rVV10", "starting_structure": "a guess, made by putting other elements into another crystal's structure, and relaxing or resizing it with learned potentials", "slab": {"atoms": 75, "thickness_A": 22.9, "surface_cell": {"a": 5.14, "b": 8.29, "gamma": 75.8}}}, "ground_state": {"method": "r²SCAN+rVV10", "program": "dft", "energy_above_hull_meV_per_atom": 0, "magnetic_order": "ferromagnetic", "kind_of_order_is_decided_in_this_method": false}, "notes_on_the_results": {"notes": ["The remaining notes are on the crystal's structure and ground state.", "The magnetic order is undecided, since the lowest states are too close to rank with confidence."]}, "run_times": {"this_property": ["The learned potential PET-OMat, first guess at the structure, which DFT may not use (15 atoms): 12 s on 4 vCPUs (AMD EPYC).", "The learned potential PET-OMat, screening and relaxations of candidate slabs, 4 runs: from 2.6 min (at most 96 atoms, 1 face) to 8.1 min (at most 96 atoms, 13 faces) on 16 vCPUs (AMD EPYC), summing to 22 min.", "r²SCAN+rVV10 relaxation in a fixed cell, 6 runs (spin-polarised, cell with vacuum): from 30 s (30 atoms, 16 k-points, 5 steps) to 3.2 min (135 atoms, 4 k-points, 6 steps) on 16 vCPUs (AMD EPYC), summing to 8.4 min.", "r²SCAN+rVV10 single point, 13 runs (spin-polarised): from 9 s (15 atoms, 72 k-points) to 3.3 min (135 atoms, 12 k-points, cell with vacuum) on 16 vCPUs, summing to 10 min.", "r²SCAN+rVV10 single point with band energies, 4 runs (spin-polarised): from 6 s (15 atoms, 40 k-points, bands at 1 k-point) to 6.7 min (135 atoms, 12 k-points, bands at 17 k-points, cell with vacuum) on 16 vCPUs (AMD EPYC), summing to 10 min.", "HSE06 single point with band energies (15 atoms, 40 k-points, bands at 2 k-points, spin-polarised): 46 s on 16 vCPUs (AMD EPYC).", "HSE06 single point, 3 runs (spin-polarised, cell with vacuum): from 72 s (30 atoms, 9 k-points) to 9.2 min (90 atoms, 4 k-points) on 16 vCPUs (AMD EPYC), summing to 12 min.", "Together these used 17 vCPU-hours.", "These runs were for 3 cuts of its faces together."]}}